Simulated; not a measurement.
{"formula": "In3Ta3O6(BO3)2", "space_group": "P-62m", "property": "effective masses", "method": {"name": "r²SCAN without spin–orbit coupling or phonons, as the bare bands' conductivity masses, averaged over each edge's carriers at 300 K", "program": "The DFT code and BoltzTraP2 26.3.1", "known_error": "In our tests against HSE06 with spin–orbit coupling, r²SCAN's mean masses were 8% off for the electrons of 12 semiconductors and 13% off for the holes of nine, which were mostly too light."}, "notes": ["A carrier's mass is the harmonic mean over directions.", "The distance to the next band is the least at one k-point, among the states within 0.1 eV of the edge.", "Spin–orbit coupling on its heavy atoms can change the masses markedly.", "The remaining notes are on the crystal's structure and ground state.", "The gap in r²SCAN is typically 20 to 30% too narrow, by our tests."], "structure": {"cell": {"a": 8.85, "c": 3.94}, "sites": [["In", "3f", 0.393, 0, 0], ["Ta", "3g", 0.7522, 0, 0.5], ["B", "2d", "1/3", "2/3", 0.5], ["O", "3f", 0.7414, 0, 0], ["O", "3g", 0.1772, 0, 0.5], ["O", "6k", 0.1917, 0.6909, 0.5]], "relaxed_in": "r²SCAN", "starting_structure": "a calculated one from the Open Quantum Materials Database"}, "values": {"electron_mass_mₑ": 0.71, "electron_masses_by_direction_mₑ": {"in the ab plane": 0.82, "along c": 0.56}, "electron_density_of_states_mass_mₑ": 0.7, "effective_density_of_conduction_states_at_300_K_per_cm3": 1.5e+19, "conduction_bottom_at": "Γ", "distance_to_the_next_conduction_band_eV": 0.37, "hole_mass_mₑ": 1.1, "hole_masses_by_direction_mₑ": {"in the ab plane": 2.9, "along c": 0.49}, "hole_density_of_states_mass_mₑ": 1.6, "effective_density_of_valence_states_at_300_K_per_cm3": 4.8e+19, "valence_top_at": "A", "distance_to_the_next_valence_band_eV": 0.41}, "ground_state": {"method": "r²SCAN", "program": "dft", "energy_above_hull_meV_per_atom": 117, "magnetic_order": "none"}, "run_times": {"this_property": ["r²SCAN single point with band energies (20 atoms, 54 k-points, bands at 30 k-points): 26 s on 4 vCPUs (AMD EPYC).", "r²SCAN single point with band energies, 4 runs (20 atoms, 54 k-points): from 21 s (bands at 139 k-points) to 36 s (bands at 320 k-points) on 16 vCPUs (AMD EPYC), summing to 1.9 min.", "BoltzTraP2, band interpolation and Boltzmann transport (20 atoms, 4 bands, 279 irreducible k-points): 5 s on 4 vCPUs (AMD EPYC).", "Together these used 32 vCPU-minutes."]}}